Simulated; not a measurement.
{"formula": "Sr2SnIrO6", "space_group": "P2_1/c", "property": "refractive index and optical absorption", "method": {"name": "r²SCAN by independent particles, moved to HSE06's gap, without excitons, local fields, phonons or spin–orbit coupling", "program": "The DFT code (and the DFT code for the ground state's spin–orbit coupling)", "known_error": "We have no test on magnets, and in our tests on 54 other crystals with direct gaps over 1.2 eV, it missed the refractive index measured below the gap by 3% on average."}, "notes": ["Spin–orbit coupling, which is left out, may change the gap and this spectrum.", "The onsets share the error of HSE06's gap. In our one test on a magnet of a 4d or 5d metal HSE06's gap was about 2 eV wider than the measured one, and in 44 magnetic insulators of 3d metals it missed by 0.7 eV on average.", "The remaining notes are on the crystal's structure and ground state.", "The magnetic orders were compared without spin–orbit coupling, which is strong on Ir, and can change which is lowest.", "r²SCAN can choose the wrong magnetic order, or give one to a crystal that really has none."], "caution": "Some of these results are doubtful; see the notes after them.", "values": {"refractive_index_at_long_wavelengths": 2.54, "electronic_permittivity": 6.47, "refractive_index_at_589_nm": 1.71, "refractive_index_at_589_nm_by_polarisation": {"at 16° from c": 0.76, "along b": 1.28, "at 52° from a": 3.08}, "birefringence_at_long_wavelengths": 0.262, "birefringence_at_589_nm": 2.324, "abbe_number": null, "onset_of_direct_absorption_at_1_per_μm_eV": 1.66, "onset_above_band_gap_eV": 0.09, "onset_of_direct_absorption_at_10_per_μm_eV": 1.68, "direct_absorption_at_589_nm_per_μm": 32, "efficiency_of_an_ideal_solar_cell_0.5_μm_thick_by_direct_absorption_percent": 24.2}, "structure": {"cell": {"a": 5.648, "b": 5.691, "c": 9.754, "beta": 125.1}, "sites": [["Sr", "4e", 0.2568, 0.0312, 0.7506], ["Sn", "2a", 0, 0, 0], ["Ir", "2d", 0.5, 0, 0.5], ["O", "4e", 0.1877, 0.016, 0.2542], ["O", "4e", 0.2493, 0.7089, 0.033], ["O", "4e", 0.3231, 0.2111, 0.036]], "relaxed_in": "r²SCAN", "starting_structure": "a calculated one from the Alexandria database"}, "ground_state": {"method": "r²SCAN", "program": "The DFT code, and the DFT code for spin–orbit coupling, in r²SCAN's locally collinear form", "energy_above_hull_meV_per_atom": 56, "magnetic_order": "antiferromagnetic"}, "notes_on_the_results": {"notes": ["Every transition is moved up by 1.30 eV, which makes the least direct gap 1.66 eV, as in HSE06. The band gap in HSE06 is 1.57 eV, and without phonons nothing is absorbed between the two.", "The transition across r²SCAN's least direct gap is forbidden or nearly so: its Kane energy 2|p|²/m is under 0.01 eV. No transition at that point up to 3.0 eV higher has a mean Kane energy of 1 eV. But absorption is strong just above that gap, so the transition across the least direct gap doesn't describe the edge.", "The polarisations' onsets lie close together: their spread, from where one reaches 1 per μm to where all do, is 0.03 eV.", "Up to 9 eV, the mean ε₂, smoothed by 0.1 eV, has peaks of 11 at 1.8 eV, 0.57 at 2.6 eV, 3.3 at 4.0 eV and 4.7 at 7.5 eV.", "Light of 589 nm lies above the direct gap, so the index there is the real part of a complex one, which we haven't tested and which can change fast with the wavelength. The mean index doesn't rise from 656 nm to 486, where it is 2.68 and 1.96, so it has no Abbe number.", "The mean indices, the absorption, its onsets and the efficiency are from n and k averaged over the three principal polarisations, whose permittivities are the eigenvalues of the complex tensor. The electronic permittivity is the mean of those eigenvalues in the static limit, and so needn't be the mean index squared. At 589 nm the three polarisations have indices of 0.76, 1.28 and 3.08, and coefficients 4πk/λ of 31, 35 and 30 per μm. Where the polarisations differ much, a real film or powder can be far from their mean, depending on its grains' size and orientation. Strong transitions at lower photon energies push at least one polarisation's ε₁ near or below zero there. Local fields and those transitions' lifetimes would move and weaken that resonance, so the values at this wavelength are only rough.", "Sunlight (AM1.5G) offers 26.4 mA/cm² above the band gap of 1.57 eV, of which a film 500 nm thick on a mirror, with no reflection at its front, absorbs 20.7 by direct transitions. With only the radiative loss of a perfect absorber with that gap, a film's efficiency would be 24.2%. That is as uncertain as the absorption near the edge.", "The shift exceeds the gap that it corrects, so the strength of the absorption near the edge is uncertain. Where that absorption is strong, the index is uncertain too, even at long wavelengths. In a magnet one shift for all transitions is crude, and those within an ion's own shell, which colour many such crystals, are missing. If p, d or f levels of Ir form a band edge, spin–orbit coupling mixes them, which can brighten a weak or forbidden transition, though not one that parity forbids.", "HSE06 can hold up moments and open a false gap in a compound of a 4d or 5d metal that is really a metal, as many ruthenates and molybdates are.", "The remaining notes are on the crystal's structure and ground state.", "Without a U, the gap in r²SCAN of a compound with moments on an open d shell can be several times too narrow.", "Spin–orbit coupling takes the ground state's largest spin moment from 0.45 to 0.22 μB.", "The two runs' gaps are 0.36 eV with the coupling and 0.32 eV without it. The gap with the coupling is given as it stands, so its difference from the ground state's own gap includes the change of PAW data. The DFT code warned that the run with the coupling may be on a saddle point, so there may be a lower state.", "With spin–orbit coupling, Ir's spin density can point many ways within each atom, and r²SCAN has no unique form for that. The run with it takes the locally collinear form, which follows the spin's direction at each point. The gap and Ir's spin can depend strongly on that choice, and on the code. The projected form, which is the DFT code's default and takes only the spin along one axis, tends to give narrower gaps, and the multicollinear form wider ones. None is known to be the most accurate."]}, "run_times": {"this_property": ["HSE06 single point with band energies (40 atoms, 18 k-points, bands at 6 k-points, spin-polarised): 84 s on 32 vCPUs (AMD EPYC).", "r²SCAN single point with independent-particle optics (40 atoms, 80 k-points, 347 bands, k·p interpolation between the k-points, spin-polarised): 3.1 min on 16 vCPUs (AMD EPYC).", "r²SCAN single point with independent-particle optics (40 atoms, 80 k-points, 1 k-point for the optics, 106 empty bands, spin-polarised): 97 s on 16 vCPUs (AMD EPYC).", "Together these used 2.0 vCPU-hours."]}}